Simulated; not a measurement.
{"formula": "CsHIF7", "space_group": "P-1", "property": "electric field gradients and quadrupole couplings", "method": {"name": "r²SCAN", "program": "dft", "known_error": "In our tests on 74 crystals, 83 quadrupole couplings of various elements lay typically 10% from the measured ones, and within 25% four times in five, though small ones can be far off."}, "notes": ["The gradients are for atoms at rest. Vzz is the tensor's principal value of largest size. A coupling is the size of eQVzz/h, for the isotope's tabulated quadrupole moment Q (Stone, IAEA, INDC(NDS)-0833, 2021). A site's number counts its element's sites in the structure's order.", "Spin–orbit coupling is left out, which can move the gradients at and beside I. In our tests it moved some heavy elements' by next to nothing, and Bi's in Bi₂Se₃ by over half.", "Our tests had no ²H.", "The remaining notes are on the crystal's structure and ground state.", "The gap of a halide in r²SCAN is typically 25 to 35% too narrow, by our tests.", "With spin–orbit coupling a gap in r²SCAN is usually too narrow, so it needn't be nearer the real one than the gap without."], "structure": {"cell": {"a": 5.324, "b": 8.197, "c": 8.442, "alpha": 108.7, "beta": 106.31, "gamma": 92.14}, "sites": [["Cs", "2i", 0.1556, 0.3307, 0.2264], ["H", "2i", 0.1883, 0.7147, 0.5559], ["I", "2i", 0.3041, 0.1471, 0.7315], ["F", "2i", 0.0583, 0.8469, 0.5317], ["F", "2i", 0.115, 0.3307, 0.8327], ["F", "2i", 0.2264, 0.0367, 0.8886], ["F", "2i", 0.2716, 0.6165, 0.5852], ["F", "2i", 0.41, 0.9895, 0.2913], ["F", "2i", 0.4346, 0.7263, 0.0569], ["F", "2i", 0.4722, 0.3068, 0.6554]], "relaxed_in": "r²SCAN", "starting_structure": "a measured one from the Crystallography Open Database"}, "values": {"sites": {"Cs": {"Vzz_1e21_V_per_m2": 3.61, "asymmetry": 0.44, "isotope": "133Cs", "quadrupole_coupling_size_MHz": 0.299, "highest_NQR_line_MHz": 0.063}, "H": {"Vzz_1e21_V_per_m2": 2.03, "asymmetry": 0.01, "isotope": "2H", "quadrupole_coupling_size_MHz": 0.14, "highest_NQR_line_MHz": 0.106}, "I": {"Vzz_1e21_V_per_m2": -31.8, "asymmetry": 0.05, "Vzz_axis": "towards a neighbouring F", "isotope": "127I", "quadrupole_coupling_size_MHz": 530, "highest_NQR_line_MHz": 159}, "F1": {"Vzz_1e21_V_per_m2": -5.1, "asymmetry": 0.8}, "F2": {"Vzz_1e21_V_per_m2": 16.7, "asymmetry": 0.13}, "F3": {"Vzz_1e21_V_per_m2": 16.3, "asymmetry": 0.13}, "F4": {"Vzz_1e21_V_per_m2": 16.8, "asymmetry": 0.04}, "F5": {"Vzz_1e21_V_per_m2": 16.6, "asymmetry": 0.14}, "F6": {"Vzz_1e21_V_per_m2": 22.5, "asymmetry": 0.01}, "F7": {"Vzz_1e21_V_per_m2": 16.9, "asymmetry": 0.1}}}, "ground_state": {"method": "r²SCAN", "program": "dft", "energy_above_hull_meV_per_atom": 0, "magnetic_order": "none"}, "notes_on_the_results": {"notes": ["By Löwdin's projections, I's p orbital along the axis of Vzz holds 0.89 electrons, and the two across it 0.71 each on average. These counts move charge from anions to cations, so they compare only between sites with like neighbours, and to about 0.03 electron. In our tests an imbalance of under 0.2 electron followed the gradient poorly."]}, "run_times": {"this_property": ["r²SCAN single point with electric field gradients (20 atoms, 128 k-points): 14 s on 16 vCPUs (AMD EPYC).", "r²SCAN single point (20 atoms, 128 k-points): 21 s on 16 vCPUs (AMD EPYC).", "Together these used 9.3 vCPU-minutes."]}}